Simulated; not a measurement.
{"formula": "NbFeNi", "space_group": "Imma", "property": "altermagnetism and spin splitting", "method": {"name": "r²SCAN", "program": "dft", "known_error": "Its classing of a given order agreed with a second analysis for all 137 antiferromagnets in our tests, so it is as sure as the calculated order and structure."}, "notes": ["The remaining notes are on the crystal's structure and ground state.", "r²SCAN puts the magnetic metals Cr, Fe and Co too low in energy beside many of their compounds, so one that has been made can seem unstable, most of all where that element is among its competing phases.", "r²SCAN can give a metal moments that are too large, or that the real one lacks, and can choose the wrong order."], "caution": "The crystal's structure or ground state is in some doubt; see the notes after the results.", "values": {"is_altermagnet": false, "largest_spin_moment_within_a_sphere_μB": 2.53, "best_other_order_less_best_altermagnet_meV_per_magnetic_atom": -218}, "structure": {"cell": {"a": 4.764, "b": 4.837, "c": 6.862}, "sites": [["Nb", "4e", 0, 0.25, 0.6236], ["Fe", "4c", 0.25, 0.25, 0.25], ["Ni", "4a", 0, 0, 0]], "relaxed_in": "r²SCAN", "starting_structure": "a calculated one from the Alexandria database"}, "ground_state": {"method": "r²SCAN", "program": "dft", "energy_above_hull_meV_per_atom": 64, "magnetic_order": "antiferromagnetic"}, "notes_on_the_results": {"notes": ["In the calculated order, spins are parallel out to 2.38 Å, and opposed in half of the Fe–Fe pairs at 4.20 Å and in none at 4.76 Å. The real crystal's pattern can be another.", "It isn't an altermagnet, since a translation takes one spin's atoms to the other's, which makes the two spins' bands the same at every k-point. Of the orders that were searched, the best altermagnet lies 218 meV per Fe higher. That compares the best order of each sort on the structure and k-points of the search's rougher runs, and so leaves out what each gains by relaxing.", "The remaining notes are on the crystal's structure and ground state.", "In its magnetic order, a distortion strains the crystal by up to 0.2%, which is averaged out in the structure that is given."]}}